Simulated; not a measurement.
{"reaction": "MgCp2(PH3) → MgCp2 + PH3", "what": "Loss of PH3 from bis(cyclopentadienyl)(phosphine)magnesium as a neutral molecule, in the gas", "ligands": {"Cp": "cyclopentadienyl", "PH3": "phosphine"}, "about": "Each species is calculated as one uncharged molecule in vacuum, in its lowest form found, whatever its form in a real solid, liquid or vapour. Molecules are chosen to fill series, and some have never been made.", "series": ["Loss of L from MgCp2L as a neutral molecule, in the gas"], "method": {"program": "The DFT code, in Gaussian basis sets, with all electrons and scalar relativity (X2C).", "structures": "Shapes, conformers and spins were searched with the learned potential OrbMol-v2. The lowest few of each spin were then relaxed in PBE0-D3(BJ), which also gave the harmonic vibrations. That used x2c-TZVPPall on C and H, and the energies' basis on other atoms.", "energies": "Single points on those structures, each with a search for lower electronic states, in x2c-TZVPPall (quadruple zeta from K on) with added diffuse functions, and with no counterpoise correction. Open shells are unrestricted, and so is a singlet where that lowers it. Each species has the spin that is lowest in ωB97M-V, which is the main method. ωB97M(2) is a double hybrid.", "CCSD(T)": "On restricted Hartree–Fock orbitals, in x2c-TZVPPall, plus MP2's change on going to x2c-QZVPPall with added diffuse functions. Hf to Hg instead have cc-pwCVTZ-PP and cc-pwCVQZ-PP, with core potentials. The valence is correlated, with any shells just under it, and the rest is frozen. It isn't extrapolated to a complete basis.", "thermal_terms": "An ideal gas at 1 bar, of rigid rotors with PBE0-D3(BJ)'s unscaled harmonic vibrations. The entropy of modes under about 100 cm⁻¹ is damped by Grimme's formula. Only one conformer counts, so entropies and free energies of floppy molecules are rough. All the methods share these terms, and the spin–orbit shift.", "charges_and_bond_orders": "Intrinsic charges and spin populations come from the DFT code's own form of intrinsic atomic orbitals, and bond orders are Wiberg–Mayer indices in similar orbitals.", "spin_orbit_coupling": "Only degenerate radicals' first-order lowering is counted, from their PBE0 orbitals, or for a free atom from the DFT code's built-in PBE atom."}, "check_against_measurements": "This reaction counts as unchecked, as the check had too few cases like it. On 25 measured binding enthalpies of neutral ligands (mostly CO on transition metals, and amines and ethers on group 13), ωB97M-V is off by a mean of 13 kJ/mol (12%), and misses the marks that were set beforehand.", "check_of_the_search": "Of 139 random reactions that were searched again, with 2.5 times the effort and other random starts, 0 of 263 species and 2 of 32 saddles came out over 4 kJ/mol lower. The largest fall in a barrier was 41 kJ/mol (13%). The reaction enthalpies moved by a mean of 0.1 kJ/mol (0.04%). That leaves out 1 whose repeat hadn't ended.", "products_less_reactants": {"enthalpy_at_298_K_kJ_per_mol": {"ωB97M-V": 6.5, "PBE0-D3(BJ)": 6.6, "r²SCAN-D4": 6.1, "ωB97M(2)": 6.7, "CCSD(T)": 7.3}, "agreement": "The 5 values agree on its sign. They span 1 kJ/mol, or 18% of ωB97M-V's.", "its_parts_kJ_per_mol": {"ωB97M-V electronic energy": 11.8, "spin–orbit shift": 0.0, "PBE0-D3(BJ) zero-point energy": -2.8, "heating to 298 K": -2.5}, "PBE0-D3(BJ)_entropy_at_298_K_J_per_mol_K": 83, "ωB97M-V_Gibbs_energy_at_1_bar_kJ_per_mol": {"298 K": -18, "500 K": -39, "700 K": -59}, "D3(BJ)_dispersion's_part_of_PBE0's_value_kJ_per_mol": 8.7}, "the_broken_bond_in_PBE0-D3(BJ)": {"ligand": "PH3", "binds": "not bonded to the centre", "distances_Å": {"Mg–P": 5.582}, "bond_order": 0.0, "ligand's_intrinsic_charge_e": -0.01, "ligand's_Bader_charge_e": -0.01, "electronic_energy_to_part_the_unrelaxed_fragments_kJ_per_mol": 12, "their_relaxation_afterwards_kJ_per_mol": {"the rest": 0, "the ligand": 0}}, "ceilings_on_the_rate": {"method": "A rough ceiling, as no path was searched: the equilibrium constant, times the rate at which the two products would rejoin if every collision of hard spheres 5 Å across did so, and at most kT/h. A barrier to rejoining, a change of spin or the need to line up makes the real rate lower, perhaps by powers of ten. It's the forward rate alone, in the high-pressure limit, so a small molecule at a reactor's pressure can be far slower, and a surface far faster. The rates aren't checked against measurements, and an error of 10 kJ/mol changes one 8-fold at 300 °C. The methods share their entropies, whose error can be tenfold too, and isn't in the spread.", "200 °C": "In every method it's at the cap that kT/h sets, 10^13.0 per s, so the energies don't limit it.", "300 °C": "In every method it's at the cap that kT/h sets, 10^13.1 per s, so the energies don't limit it.", "400 °C": "In every method it's at the cap that kT/h sets, 10^13.1 per s, so the energies don't limit it."}, "species": [{"species": "MgCp2(PH3)", "name": "bis(cyclopentadienyl)(phosphine)magnesium", "formula": "C10H13MgP", "spin": "singlet", "starts_relaxed": {"by the learned potential": 48, "by DFT, until clearly higher": 5}, "in_PBE0-D3(BJ)": {"bonds_to_the_centre": [{"ligand": "Cp", "count": 2, "binds": "by 5 of its 5 possible donor atoms", "distances_Å": {"Mg–C": [2.322, 2.322, 2.322, 2.322, 2.322]}, "sum_of_those_bonds'_orders": 0.32, "ligand's_intrinsic_charge_e": -0.89}, {"ligand": "PH3", "count": 1, "binds": "not bonded to the centre", "distances_Å": {"Mg–P": 5.582}, "bond_order": 0.0, "ligand's_intrinsic_charge_e": -0.01}], "angles_degrees": {"Cp–Mg–Cp": [180]}, "centre's_charge_e": {"intrinsic": 1.79, "Bader": 1.71}, "dipole_moment_D": 0.87, "highest_filled_level_eV": -6.43, "orbital_gap_eV": 6.1, "zero_point_energy_kJ_per_mol": 505.3, "entropy_at_298_K_J_per_mol_K": 517, "strongest_harmonic_infrared_bands_[cm⁻¹,km/mol]": [[501, 105], [798, 606], [1035, 78], [2399, 67], [2416, 37]], "atoms_Å": "Mg 0.000 0.000 0.000; C 1.216 1.645 -1.098; C -0.157 1.910 -1.311; C -0.699 0.834 -2.051; C 0.338 -0.096 -2.295; C 1.522 0.405 -1.706; H 1.912 2.285 -0.576; H -0.693 2.787 -0.980; H -1.723 0.744 -2.384; H 0.245 -1.020 -2.847; H 2.492 -0.069 -1.729; C 0.606 -0.601 2.165; C 0.361 -1.789 1.439; C -1.004 -1.803 1.070; C -1.602 -0.621 1.567; C -0.607 0.122 2.243; H 1.551 -0.302 2.594; H 1.084 -2.561 1.221; H -1.505 -2.587 0.523; H -2.640 -0.342 1.460; H -0.752 1.067 2.745; P -1.917 -3.040 4.272; H -2.925 -2.041 4.273; H -1.819 -3.048 5.690; H -0.866 -2.100 4.115"}}, {"species": "MgCp2", "name": "bis(cyclopentadienyl)magnesium", "formula": "C10H10Mg", "spin": "singlet", "starts_relaxed": {"by the learned potential": 32, "by DFT, until clearly higher": 1}, "in_PBE0-D3(BJ)": {"bonds_to_the_centre": [{"ligand": "Cp", "count": 2, "binds": "by 5 of its 5 possible donor atoms", "distances_Å": {"Mg–C": [2.323, 2.323, 2.323, 2.324, 2.324]}, "sum_of_those_bonds'_orders": 0.31, "ligand's_intrinsic_charge_e": -0.9}], "angles_degrees": {"Cp–Mg–Cp": [180]}, "centre's_charge_e": {"intrinsic": 1.79, "Bader": 1.71}, "dipole_moment_D": 0.01, "highest_filled_level_eV": -6.36, "orbital_gap_eV": 6.09, "zero_point_energy_kJ_per_mol": 439.6, "entropy_at_298_K_J_per_mol_K": 390, "strongest_harmonic_infrared_bands_[cm⁻¹,km/mol]": [[502, 90], [797, 558], [1035, 85], [1154, 8], [3247, 12]], "atoms_Å": "Mg 0.000 0.000 0.000; C 0.705 0.125 -2.211; C 1.065 1.336 -1.575; C -0.123 1.995 -1.184; C -1.218 1.192 -1.578; C -0.707 0.036 -2.212; H 1.387 -0.598 -2.632; H 2.071 1.699 -1.426; H -0.184 2.951 -0.685; H -2.263 1.426 -1.433; H -1.291 -0.767 -2.636; C 0.603 0.013 2.243; C 1.249 -1.086 1.632; C 0.253 -1.985 1.184; C -1.008 -1.440 1.519; C -0.792 -0.205 2.173; H 1.090 0.864 2.696; H 2.316 -1.222 1.536; H 0.426 -2.927 0.686; H -1.968 -1.894 1.321; H -1.558 0.448 2.564"}}, {"species": "PH3", "name": "phosphine", "formula": "H3P", "smiles": "P", "spin": "singlet"}], "notes_on_the_results": {"remarks": ["In the lowest form found, PH3 is only loosely held, over 1.3 times the sum of the covalent radii from the centre."]}, "run_times": ["search over shapes, conformers and spins, with the learned potential OrbMol-v2, 3 runs (4 to 25 atoms): 8 to 237 s each on 4 vCPUs (AMD EPYC).", "PBE0-D3(BJ) relaxations and vibrations, in the DFT code (25 atoms): 757 s on 16 vCPUs (Intel Xeon).", "single points in four functionals, with PBE0's charges and bond orders, in the DFT code (25 atoms): 178 s on 16 vCPUs (AMD EPYC).", "PBE0-D3(BJ) relaxations and vibrations, in the DFT code (21 atoms): 76 s on 8 vCPUs (AMD EPYC).", "single points in four functionals, with PBE0's charges and bond orders, in the DFT code (21 atoms): 90 s on 8 vCPUs (AMD EPYC).", "PBE0-D3(BJ) relaxations and vibrations, in the DFT code (4 atoms): 8 s on 4 vCPUs (AMD EPYC).", "single points in four functionals, with PBE0's charges and bond orders, in the DFT code (4 atoms): 8 s on 4 vCPUs (AMD EPYC).", "CCSD(T) in a triple-zeta basis, and MP2 in a quadruple-zeta one, in the DFT code (25 atoms): 35 s on one H200.", "CCSD(T) in a triple-zeta basis, and MP2 in a quadruple-zeta one, in the DFT code (21 atoms): 328 s on 32 vCPUs (AMD EPYC).", "CCSD(T) in a triple-zeta basis, and MP2 in a quadruple-zeta one, in the DFT code (4 atoms): 4 s on 4 vCPUs (AMD EPYC).", "PBE0-D3(BJ) single points of the two unrelaxed fragments, in the DFT code (21 atoms): 13 s on 8 vCPUs (AMD EPYC)."]}